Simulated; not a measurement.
{"title": "Neutral ligand's displacement, on β-Si₃N₄(0001) with 6.0 NH₂ and 6.0 NH per nm²: a surface N displaces CO from Fe(CO)₅", "sort": "neutral ligand's displacement", "process": "Steps of this sort occur in a precursor's half-cycle of atomic layer deposition. These molecules and this surface are one of many combinations that were calculated for comparison, and need not be a working process.", "equation": "Fe(CO)₅ → Fe(CO)₄* + CO", "notation": "A star marks what is bound to the surface. CO is carbonyl.", "surface": "β-Si₃N₄(0001) with 6.0 NH₂ and 6.0 NH per nm²", "molecules": ["Fe(CO)₅, pentacarbonyliron", "CO, carbon monoxide"], "series": [{"series": "on several surfaces: a surface X displaces CO from Fe(CO)₅", "what_changes": "the surface", "here": "β-Si₃N₄(0001) with 6.0 NH₂ and 6.0 NH per nm²"}], "method": {"slab": "The slab was cut from the bulk crystal, with five atomic planes. Its lowest layers are held at the bulk's places, and their cut bonds are capped with H. Its top was annealed with the learned potential PET-MAD-S 1.6, and r²SCAN+rVV10 then chose among several forms. The cell has r²SCAN+rVV10's own lattice constants. The crystal's own narrow channels run straight through the slab, to its held back. For this record DFT relaxed all but the 60 held atoms of the slab's 159 (Si₄₅N₆₉H₄₅), in a periodic cell of 13.16 by 13.16 Å at 120° (1.50 nm²) that is 27.5 Å high.", "dft": "Plane-wave PAW DFT in our DFT code, with a cutoff of 540 eV (around which the plane waves fade out), the Γ point alone, Gaussian smearing of 0.01 eV and a dipole correction. Each gas is one molecule in a box, at the same cutoff. Structures were converged on r²SCAN+rVV10's own forces, to 0.03 eV/Å unless a doubt says otherwise, by our optimiser, in which a learned potential only chooses the next point. Each energy is then a single point with a search for lower electronic states, magnetic ones included. The values in HSE06-D3(BJ), rev-vdW-DF2, RPBE and ωB97M-V are such single points on r²SCAN+rVV10's structures, and not those methods' own minima or saddles. RPBE has no dispersion term, so can put a state that dispersion binds, as it does a large adsorbed molecule, far too high.", "search": "Paths were searched with the potential PET-MAD (PET-MAD-S 1.6, learned from r²SCAN without spin), with D3(BJ) added. From 12 choices of reacting atoms it relaxed 224 poses with the bonds half made, tried to climb from 40 of them to saddles, and drove the bonds from 20 other starts, and found 19 paths, repeats included. The choices were of these sorts: at an NH₂ bonded to one Si; at an N atom bonded to three Si; at an NH bonded to two Si. A second learned potential made 156 further searches for saddles and relaxed 200 poses of the adsorbed gas. The path that is given began as the second potential's proposal. 6 of the lowest paths were then tried in DFT. The record gives one that runs downhill from the gas if there is one, and otherwise the lowest, preferring those without side reactions. Each saddle has a negative curvature in DFT, and was followed down on both sides. A lower path, or another reaction altogether, may exist. Any barrier between the gas and the path's start wasn't searched for in DFT.", "zero_point_terms": "They are harmonic, from the vibrations of 15 atoms at and around the reacting bonds, with all the others held. Each is for r²SCAN+rVV10's own states, and needn't suit a method whose value is between others.", "warnings": "The optimiser's points go through the program's interface for dynamics, which can warn of a trajectory's energy whenever the search jumps to an unrelated structure. A real change of electronic state at a given structure shows against its single point, and is then listed as a doubt."}, "known_errors": ["This sort of step hasn't been checked against measurements. Where 17 of our saddles' energies from the gas were set against experiments, mostly for small molecules on silicon and metals, r²SCAN+rVV10 was off by 0.38 eV on average (70% of their mean size), and too low in 16. On the same structures the error was 0.30 eV (55%) in rev-vdW-DF2, 0.28 eV (51%) in RPBE.", "In 97 random steps of this kind, searched with one potential, a second search with twice the tries found a path more than 0.1 eV lower, or one with no barrier, in 16, where barriers averaged 0.9 eV. Three slower ones hadn't ended, and neither search can find a mechanism that wasn't among its routes.", "On our structures, mostly of non-metals, VASP's single points repeated 133 of r²SCAN+rVV10's barriers to 0.008 eV on average (1% of their mean size), and 159 reaction energies to 0.012 eV (1%). A finer k-mesh moved such values by under 0.01 eV on average (under 1%), and by 0.17 eV at most.", "Energies are electronic ones, extrapolated to no smearing, with no zero-point, thermal or entropy terms and no spin–orbit coupling. They hold for this slab and coverage, and the slab's size wasn't varied for this case."], "reacting_bonds": {"site_and_mechanism": "at an NH₂ bonded to one Si", "bonds_to_form": ["Fe160–N134"], "bonds_to_break": ["Fe160–C165"]}, "outcome": "One saddle was found on the path.", "values": [{"quantity": "barrier", "definition": "The energy of the saddle less that of the adsorbed complex. The path itself starts 0.11 eV above the latter, and no barrier between those two was calculated.", "eV": {"r²SCAN+rVV10": 1.58, "HSE06-D3(BJ)": 1.61, "rev-vdW-DF2": 1.51, "RPBE": 1.72, "ωB97M-V": 1.65}, "agreement": "The slab's 4 methods with dispersion span 0.14 eV, or 9% of r²SCAN+rVV10's value.", "zero_point_term_to_add_eV": {"r²SCAN+rVV10": -0.06}}, {"quantity": "saddle's energy from the gas", "definition": "The energy of the saddle less that of the reactants apart. It's negative where the saddle lies below the gas's level.", "eV": {"r²SCAN+rVV10": 1.14, "HSE06-D3(BJ)": 1.12, "rev-vdW-DF2": 1.16, "RPBE": 1.96, "ωB97M-V": 1.19}, "agreement": "The slab's 4 methods with dispersion agree on the sign, and span 0.07 eV, or 6% of r²SCAN+rVV10's value. RPBE, without dispersion, has the same sign as r²SCAN+rVV10.", "zero_point_term_to_add_eV": {"r²SCAN+rVV10": -0.04}}, {"quantity": "reverse barrier", "definition": "The energy of the saddle less that of the path's end.", "eV": {"r²SCAN+rVV10": 0.65, "HSE06-D3(BJ)": 0.73, "rev-vdW-DF2": 0.56, "RPBE": 0.33, "ωB97M-V": 0.85}, "agreement": "The slab's 4 methods with dispersion span 0.29 eV, or 45% of r²SCAN+rVV10's value.", "zero_point_term_to_add_eV": {"r²SCAN+rVV10": -0.03}}, {"quantity": "largest rise", "definition": "Each method's own largest rise from one state to a later one, between the reactants and the products, among the states that it calculated. In r²SCAN+rVV10 it's from the adsorbed complex to the saddle.", "eV": {"r²SCAN+rVV10": 1.58, "HSE06-D3(BJ)": 1.61, "rev-vdW-DF2": 1.51, "RPBE": 1.96, "ωB97M-V": 1.65}, "agreement": "The slab's 4 methods with dispersion span 0.14 eV, or 9% of r²SCAN+rVV10's value.", "zero_point_term_to_add_eV": {"r²SCAN+rVV10": -0.06}}, {"quantity": "adsorption energy", "definition": "The energy of the adsorbed complex less that of the reactants apart. It's negative where the gas binds, before it reacts. Only places near the reacting sites were searched.", "eV": {"r²SCAN+rVV10": -0.44, "HSE06-D3(BJ)": -0.49, "rev-vdW-DF2": -0.35, "RPBE": 0.24, "ωB97M-V": -0.46}, "agreement": "The slab's 4 methods with dispersion agree on the sign, and span 0.14 eV, or 32% of r²SCAN+rVV10's value. RPBE, without dispersion, has the opposite sign to r²SCAN+rVV10.", "zero_point_term_to_add_eV": {"r²SCAN+rVV10": 0.02}}, {"quantity": "reaction energy", "definition": "The energy of the products apart less that of the reactants apart. It's negative where the step releases energy. The surface after was relaxed from this path's end, and may not be in its lowest form.", "eV": {"r²SCAN+rVV10": 0.57, "HSE06-D3(BJ)": 0.42, "rev-vdW-DF2": 0.62, "RPBE": 1.28, "ωB97M-V": 0.4}, "agreement": "The slab's 4 methods with dispersion agree on the sign, and span 0.22 eV, or 39% of r²SCAN+rVV10's value. RPBE, without dispersion, has the same sign as r²SCAN+rVV10.", "zero_point_term_to_add_eV": {"r²SCAN+rVV10": -0.03}}, {"quantity": "reaction energy to the lowest product found", "definition": "The same equation's energy, to the lowest product of a separate search over sites and conformers, which a learned potential proposed and DFT relaxed. No path to that product was calculated. This case's series take this value. Its route or site, before it relaxed: at an NH₂ bonded to one Si. In it N134 is bonded to H140, H137, Si86 and Fe160; Fe160 is bonded to C167, C161, C165, C169 and N134.", "eV": {"r²SCAN+rVV10": 0.38, "HSE06-D3(BJ)": 0.26, "rev-vdW-DF2": 0.48, "RPBE": 1.19, "ωB97M-V": 0.18}, "agreement": "The slab's 4 methods with dispersion agree on the sign, and span 0.30 eV, or 79% of r²SCAN+rVV10's value. RPBE, without dispersion, has the same sign as r²SCAN+rVV10."}, {"quantity": "reaction energy before anything leaves", "definition": "The energy of the path's end less that of the reactants apart.", "eV": {"r²SCAN+rVV10": 0.49, "HSE06-D3(BJ)": 0.39, "rev-vdW-DF2": 0.6, "RPBE": 1.63, "ωB97M-V": 0.35}, "agreement": "The slab's 4 methods with dispersion agree on the sign, and span 0.25 eV, or 51% of r²SCAN+rVV10's value. RPBE, without dispersion, has the same sign as r²SCAN+rVV10.", "zero_point_term_to_add_eV": {"r²SCAN+rVV10": -0.01}}, {"quantity": "desorption energy of what leaves", "definition": "The energy of the products apart less that of the path's end. It includes the surface's relaxation afterwards, and no barrier to it was searched for.", "eV": {"r²SCAN+rVV10": 0.08, "HSE06-D3(BJ)": 0.03, "rev-vdW-DF2": 0.01, "RPBE": -0.36, "ωB97M-V": 0.05}, "agreement": "The slab's 4 methods with dispersion agree on the sign, and span 0.07 eV. RPBE, without dispersion, has the opposite sign to r²SCAN+rVV10.", "zero_point_term_to_add_eV": {"r²SCAN+rVV10": -0.02}}], "rate_constants": {"about": "log₁₀ of rates in s⁻¹ over one saddle at one site, by harmonic transition-state theory. Each takes its method's energies, and r²SCAN+rVV10's quantum vibrations of the atoms that the zero-point terms cover, with those under 50 cm⁻¹ raised to that. The spread is that of the methods with dispersion. It isn't the whole error, since tunnelling, other paths, anharmonic motion and the other atoms' entropy are left out. None is given where a barrier is too low for the theory, or from a molecule that the method binds by under 3kT. They haven't been checked against measurements, and aren't rates of growth or etching.", "tables": [{"of": "From the gas over the saddle. It's for a free site and an ideal gas at 1 Torr, and holds while adsorbed molecules mostly desorb again. None is given where they would mostly fill the site.", "rates": [{"celsius": 100, "log10_per_second": {"r²SCAN+rVV10": -14.4, "HSE06-D3(BJ)": -14.2, "rev-vdW-DF2": -14.8, "RPBE": -25.6, "ωB97M-V": -15.2}, "spread_in_decades": 1.0}, {"celsius": 200, "log10_per_second": {"r²SCAN+rVV10": -11.1, "HSE06-D3(BJ)": -10.9, "rev-vdW-DF2": -11.4, "RPBE": -19.9, "ωB97M-V": -11.7}, "spread_in_decades": 0.8}, {"celsius": 300, "log10_per_second": {"r²SCAN+rVV10": -8.9, "HSE06-D3(BJ)": -8.7, "rev-vdW-DF2": -9.1, "RPBE": -16.1, "ωB97M-V": -9.4}, "spread_in_decades": 0.7}, {"celsius": 400, "log10_per_second": {"r²SCAN+rVV10": -7.3, "HSE06-D3(BJ)": -7.1, "rev-vdW-DF2": -7.5, "RPBE": -13.4, "ωB97M-V": -7.7}, "spread_in_decades": 0.6}]}, {"of": "From the adsorbed complex over the saddle. The molecule can desorb instead, so this doesn't rank gases by how readily they react.", "rates": [{"celsius": 100, "log10_per_second": {"r²SCAN+rVV10": -7.7, "HSE06-D3(BJ)": -8.1, "rev-vdW-DF2": -6.8, "RPBE": null, "ωB97M-V": -8.7}, "spread_in_decades": 1.9}, {"celsius": 200, "log10_per_second": {"r²SCAN+rVV10": -3.3, "HSE06-D3(BJ)": -3.6, "rev-vdW-DF2": -2.5, "RPBE": null, "ωB97M-V": -4.1}, "spread_in_decades": 1.6}, {"celsius": 300, "log10_per_second": {"r²SCAN+rVV10": -0.4, "HSE06-D3(BJ)": -0.7, "rev-vdW-DF2": 0.2, "RPBE": null, "ωB97M-V": -1.0}, "spread_in_decades": 1.2}, {"celsius": 400, "log10_per_second": {"r²SCAN+rVV10": 1.6, "HSE06-D3(BJ)": 1.4, "rev-vdW-DF2": 2.2, "RPBE": null, "ωB97M-V": 1.1}, "spread_in_decades": 1.1}]}]}, "states": {"about": "All of these are r²SCAN+rVV10's, unless a key names another method. An atom's number is its place in the cell, and a bonded neighbour is any atom within about 1.3 times the sum of the covalent radii, which at a saddle can be a mere contact. Energies count from the surface before the step, with any arriving gas far away. An imaginary wavenumber is from DFT's curvature along a direction that the optimiser's model gave, so its size is a lower limit. Stiff vibrations are the harmonic ones above 1300 cm⁻¹, of the atoms around the reacting bonds alone. A slab's gap and edges are those of the whole thin slab at its k-points, surface states and underside included, so they aren't the material's own. Where a molecule has no bound empty level, its LUMO is a state of its box. The dipole is the whole cell's, and is positive where its positive end is on top.", "in_order": [{"state": "the surface before the step", "is": "a minimum", "stiff_vibrations_per_cm": [1534, 3525, 3625], "bonded_neighbours_Å": {"N134": "H140 1.01, H137 1.01, Si86 1.73"}, "bader_charges_e": {"N134": -1.57}, "gap_eV": {"r²SCAN+rVV10": 3.73, "HSE06-D3(BJ)": 4.21}, "band_edges_from_the_vacuum_eV": {"r²SCAN+rVV10": {"highest_filled": -4.25, "lowest_empty": -0.52}, "HSE06-D3(BJ)": {"highest_filled": -4.84, "lowest_empty": -0.63}}, "dipole_e_Å": 0.76}, {"state": "the arriving gas", "is": "a molecule of FeC₅O₅", "lengths_Å": {"Fe160–C165": 1.79}, "stiff_vibrations_per_cm": [2057, 2057, 2078, 2081, 2165], "bonded_neighbours_Å": {"Fe160": "C163 1.79, C169 1.79, C167 1.79, C161 1.79, C165 1.79", "C165": "O166 1.14, Fe160 1.79"}, "bader_charges_e": {"Fe160": 0.83, "C165": 1.04}, "homo_lumo_gap_eV": {"r²SCAN+rVV10": 4.36, "HSE06-D3(BJ)": 5.42}}, {"state": "the adsorbed complex", "is": "a minimum off the path, the lowest that was found with the gas whole, which may lie at another site", "energy_eV": -0.44, "lengths_Å": {"Fe160–C165": 1.79, "O164–H138": 2.4, "O168–H154": 2.55}, "stiff_vibrations_per_cm": [1534, 2040, 2057, 2076, 2077, 2162, 3504, 3604], "bonded_neighbours_Å": {"H138": "N135 1.01", "H154": "N151 1.01", "Fe160": "C163 1.78, C169 1.78, C167 1.79, C161 1.79, C165 1.79", "O164": "C163 1.15", "C165": "O166 1.14, Fe160 1.79", "O168": "C167 1.14"}, "bader_charges_e": {"H138": 0.38, "H154": 0.37, "Fe160": 0.84, "O164": -1.2, "C165": 1.05, "O168": -1.2, "sum over the atoms from the gas": -0.03}, "gap_eV": {"r²SCAN+rVV10": 2.25, "HSE06-D3(BJ)": 3.38}, "dipole_e_Å": 0.67}, {"state": "the path's start", "is": "a minimum", "energy_eV": -0.33, "lengths_Å": {"Fe160–N134": 3.78, "Fe160–C165": 1.78}}, {"state": "the saddle", "is": "a saddle", "energy_eV": 1.14, "lengths_Å": {"Fe160–N134": 2.59, "Fe160–C165": 2.35}, "angles_deg": {"C165–Fe160–N134": 72}, "imaginary_wavenumber_per_cm": 194, "stiff_vibrations_per_cm": [1578, 1980, 2004, 2033, 2040, 2123, 3465, 3542], "bonded_neighbours_Å": {"N134": "H140 1.01, H137 1.02, Si86 1.76", "Fe160": "C169 1.74, C161 1.76, C167 1.79, C163 1.79, C165 2.35", "C165": "O166 1.14, Fe160 2.35"}, "bader_charges_e": {"N134": -1.5, "Fe160": 0.91, "C165": 1.03}, "gap_eV": {"r²SCAN+rVV10": 1.43, "HSE06-D3(BJ)": 2.46}, "dipole_e_Å": 0.07}, {"state": "the path's end", "is": "a minimum", "energy_eV": 0.49, "lengths_Å": {"Fe160–N134": 2.14, "Fe160–C165": 3.58}, "stiff_vibrations_per_cm": [1581, 1969, 2006, 2012, 2095, 2149, 3452, 3518], "bonded_neighbours_Å": {"N134": "H140 1.02, H137 1.02, Si86 1.79, Fe160 2.14", "Fe160": "C161 1.74, C169 1.75, C167 1.78, C163 1.79, N134 2.14", "C165": "O166 1.13"}, "bader_charges_e": {"N134": -1.46, "Fe160": 0.88, "C165": 1.18}, "gap_eV": {"r²SCAN+rVV10": 2.58, "HSE06-D3(BJ)": 3.81}, "dipole_e_Å": -0.21}, {"state": "the surface after the step", "is": "a minimum", "lengths_Å": {"Fe160–N134": 2.1}, "stiff_vibrations_per_cm": [1592, 1966, 2003, 2009, 2097, 3436, 3504], "bonded_neighbours_Å": {"N134": "H140 1.02, H137 1.02, Si86 1.78, Fe160 2.10", "Fe160": "C161 1.74, C169 1.76, C167 1.78, C163 1.78, N134 2.10"}, "bader_charges_e": {"N134": -1.48, "Fe160": 0.88}, "gap_eV": {"r²SCAN+rVV10": 2.93, "HSE06-D3(BJ)": 4.16}, "band_edges_from_the_vacuum_eV": {"r²SCAN+rVV10": {"highest_filled": -5.34, "lowest_empty": -2.41}, "HSE06-D3(BJ)": {"highest_filled": -5.97, "lowest_empty": -1.81}}, "dipole_e_Å": -0.19}, {"state": "the leaving gas", "is": "a molecule of CO", "stiff_vibrations_per_cm": [2197], "bonded_neighbours_Å": {"C165": "O166 1.13"}, "bader_charges_e": {"C165": 1.21}, "homo_lumo_gap_eV": {"r²SCAN+rVV10": 7.82, "HSE06-D3(BJ)": 9.19}}]}, "structures": {"about": "Positions in Å of the reacting groups and the atoms that hold them, with the vacuum along +z. The slab is periodic in its plane, so two bonded atoms may be printed a cell apart. The minima and saddles are r²SCAN+rVV10's.", "the path's start": "Si86 1.52 9.81 13.03; N134 1.89 8.99 14.50; H137 1.86 7.98 14.47; H140 2.66 9.31 15.07; Fe160 2.03 8.78 18.28; C161 2.25 10.38 17.52; O162 2.38 11.41 17.03; C163 0.34 8.77 17.68; O164 -0.74 8.75 17.31; C165 2.32 7.27 17.38; O166 2.48 6.29 16.80; C167 3.74 8.79 18.81; O168 4.84 8.80 19.13; C169 1.47 8.69 19.97; O170 1.12 8.63 21.06", "the saddle": "Si86 1.55 9.83 13.01; N134 1.97 8.94 14.47; H137 1.53 8.03 14.47; H140 2.97 8.73 14.49; Fe160 2.17 9.28 17.03; C161 2.07 11.03 16.87; O162 2.04 12.18 17.01; C163 0.38 9.13 17.05; O164 -0.76 9.03 17.09; C165 2.42 6.99 16.57; O166 2.49 6.04 17.20; C167 3.96 9.37 17.01; O168 5.10 9.46 17.03; C169 2.23 8.79 18.70; O170 2.26 8.59 19.84", "the path's end": "Si86 1.54 9.85 13.01; N134 1.96 8.96 14.51; H137 1.42 8.10 14.54; H140 2.91 8.63 14.44; Fe160 1.88 9.82 16.48; C161 2.13 11.51 16.83; O162 2.28 12.60 17.18; C163 0.12 10.13 16.47; O164 -1.00 10.37 16.59; C165 2.58 6.31 16.35; O166 2.61 5.55 17.19; C167 3.64 9.59 16.66; O168 4.77 9.47 16.82; C169 1.60 8.73 17.83; O170 1.43 8.15 18.80"}, "run_times": ["search for the step's paths with the learned potential PET-MAD and D3(BJ) (170 atoms): 9,772 s on 16 vCPUs (AMD EPYC).", "first guesses at the step's saddles with the learned potential PET-MAD and D3(BJ) (170 atoms): 718 s on 16 vCPUs (AMD EPYC).", "searches for saddles and their ends with a learned potential, and not DFT, 3 runs (170 atoms): 46 to 247 s each on one shared H100.", "turning groups about their bonds, with no energies: 5 s on 4 vCPUs (Intel Xeon).", "relaxations with a learned potential, and not DFT, 2 runs (168 to 170 atoms): 25 to 36 s each on one shared H100.", "checks of the proposed structures with the learned potential PET-MAD and D3(BJ), 2 runs (170 atoms): 57 to 193 s each on 8 vCPUs (Intel Xeon).", "r²SCAN+rVV10 relaxation in our DFT code, with the learned potential PET-MAD choosing the steps, 10 runs (159 to 170 atoms): 39 to 249 s each on 16 vCPUs (AMD EPYC, Intel Xeon).", "r²SCAN+rVV10 single point in our DFT code, with a search for lower electronic states, 13 runs (159 to 170 atoms): 52 to 302 s each on 16 vCPUs (AMD EPYC, AMD EPYC 9755, Intel Xeon).", "r²SCAN+rVV10 relaxation of a molecule in our DFT code, with the learned potential PET-MAD choosing the steps, 3 runs (2 to 11 atoms): 39 to 405 s each on 8 vCPUs (AMD EPYC, Intel Xeon).", "r²SCAN+rVV10 single point of a molecule in our DFT code, with a search for lower electronic states, 2 runs (2 to 11 atoms): 34 to 88 s each on 8 vCPUs (AMD EPYC 9755, Intel Xeon).", "r²SCAN+rVV10 search for saddles and their ends in our DFT code, with the learned potential PET-MAD choosing the steps (170 atoms): 12,637 s on 16 vCPUs (Intel Xeon).", "search for the lowest product with the learned potential PET-MAD and D3(BJ) (170 atoms): 1,021 s on 16 vCPUs (AMD EPYC).", "rev-vdW-DF2 single point in our DFT code, with a search for lower electronic states, 2 runs (159 to 168 atoms): 59 to 80 s each on 16 vCPUs (AMD EPYC, Intel Xeon).", "RPBE single point in our DFT code, with a search for lower electronic states, 2 runs (159 to 168 atoms): 32 to 49 s each on 16 vCPUs (AMD EPYC, Intel Xeon).", "HSE06-D3(BJ) single point in our DFT code, with a search for lower electronic states (168 atoms): 18 s on one H100.", "ωB97M-V single point in our DFT code, with a search for lower electronic states (168 atoms): 77 s on one H100.", "rev-vdW-DF2 single point of a molecule in our DFT code, with a search for lower electronic states, 2 runs (2 to 11 atoms): 14 to 27 s each on 8 vCPUs (AMD EPYC).", "RPBE single point of a molecule in our DFT code, with a search for lower electronic states, 2 runs (2 to 11 atoms): 9 to 14 s each on 8 vCPUs (AMD EPYC).", "HSE06-D3(BJ) single point of a molecule in our DFT code, with a search for lower electronic states (11 atoms): 9 s on one H100.", "ωB97M-V single point of a molecule in our DFT code, with a search for lower electronic states (11 atoms): 16 s on one H100.", "HSE06-D3(BJ) single point of a molecule in our DFT code, with a search for lower electronic states (2 atoms): 14 s on 8 vCPUs (AMD EPYC).", "ωB97M-V single point of a molecule in our DFT code, with a search for lower electronic states (2 atoms): 30 s on 8 vCPUs (AMD EPYC).", "HSE06-D3(BJ) single point in our DFT code, with a search for lower electronic states (159 atoms): 16 s on one H200.", "ωB97M-V single point in our DFT code, with a search for lower electronic states (159 atoms): 24 s on one H200.", "rev-vdW-DF2 single points on 4 structures in our DFT code, with a search for lower electronic states (170 atoms): 232 s on 16 vCPUs (AMD EPYC).", "RPBE single points on 4 structures in our DFT code, with a search for lower electronic states (170 atoms): 224 s on 16 vCPUs (AMD EPYC 9755).", "HSE06-D3(BJ) single points on 4 structures in our DFT code, with a search for lower electronic states (170 atoms): 69 s on one H100.", "ωB97M-V single points on 4 structures in our DFT code, with a search for lower electronic states (170 atoms): 272 s on one H100.", "r²SCAN+rVV10 force constants by finite differences in our DFT code, 5 runs (159 to 170 atoms): 377 to 1,726 s each on 16 vCPUs (AMD EPYC 9755, Intel Xeon).", "r²SCAN+rVV10 force constants by finite differences in our DFT code, 2 runs (2 to 11 atoms): 46 to 452 s each on 8 vCPUs (AMD EPYC 9755, Intel Xeon)."]}